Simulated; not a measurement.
{"formula": "InPS4", "space_group": "I-4", "property": "the gap in a hybrid that is tuned to an exact condition in this crystal", "method": {"name": "an optimally tuned hybrid, starting from the crystal as relaxed in r²SCAN", "program": "Our DFT code; Quantum ESPRESSO 7.5 and the patched development version 8.0dev_s227 for the tuning; Wannier90 4.0.3", "run_in": "an optimally tuned hybrid with spin–orbit coupling", "in_general": "It is a PBE-based variant of Wing et al.'s hybrid (arXiv:2012.03278). Exact exchange has a share 1/ε∞ at long range. At short range it is tuned until removing an electron from a valence Wannier function costs its level's depth. Elements beyond Ni bring spin–orbit coupling. On 16 simple solids' measured cells, ours missed measured gaps by 0.13 eV on average, 0.4 at worst, allowing for omitted zero-point motion. Quantum ESPRESSO gives the energies, Wannier90 the function, pydefect the images' term and our DFT code the bands. Our own scripts find the share and the function's level and spread, and take spin–orbit coupling and off-mesh edges from a simpler hybrid.", "caveats": ["With r²SCAN's permittivity in place of a hybrid's, this version's gaps lay 0.1 eV under the published method's on average in 16 solids, and 0.3 eV under at most."]}, "notes": ["The crystal as relaxed in r²SCAN was calculated, with no atom moved, in a hybrid based on PBE whose share of exact exchange changes smoothly with the distance between electrons, from one value to another, and is half-way at 1.3 Å. That distance, set by a range parameter of 0.2 per bohr, is held fixed. Quantum ESPRESSO and Wannier90 tuned the share, and our DFT code gave the bands.", "The share at short range was tuned on a Wannier function of the topmost isolated valence bands (11 per formula unit), the one whose mean level was highest in a first trial. Its centre is at S, and its spread is 2.00 Å²."], "values": {"band_gap_by_the_optimally_tuned_hybrid_in_eV": 4.09, "excess_of_the_least_direct_gap_over_the_band_gap_by_the_optimally_tuned_hybrid_in_eV": 0.13, "tuned_share_of_exact_exchange_at_short_range_in_%": 29, "spread_of_the_Wannier_function_that_it's_tuned_on_in_Å²": 2.0}, "structure": {"cell": {"a": 5.757, "c": 9.043}, "sites": [["In", "2a", 0, 0, 0], ["P", "2c", 0, 0.5, 0.25], ["S", "8g", 0.1953, 0.2688, 0.3693]], "relaxed_in": "r²SCAN", "starting_structure": "a measured one from the Crystallography Open Database"}, "notes_on_the_results": {"notes": ["At long range the share is 19.6%, the inverse of the electronic permittivity, which by perturbation theory in r²SCAN is 5.11, the mean of the principal values 5.03, 5.03 and 5.29.", "In exact theory, taking an electron out of the highest filled level costs just that level's depth. A solid's bands are too spread out to show whether a hybrid obeys this, so it is asked of the function. In a cell of 36 atoms, with 0.42 eV added for the hole's periodic images, taking the electron out cost 0.02 eV more than the depth at a share of 28%, and 0.07 eV less than the depth at a share of 32%. A straight line through those gives the tuned share, 29.0%. An error of a tenth in the images' term would move that by 1.9 points.", "Band gap in the tuned hybrid, with spin–orbit coupling: 4.09 eV, indirect, from the zone-boundary point k = (0.5, 0.5, 0) to Γ. The least direct gap is 4.22 eV, at the zone-boundary point k = (0.5, 0.5, 0). Without the coupling the band gap is the same. Here k is in the reciprocal axes of the conventional cell."]}, "run_times": {"this_calculation": ["Our DFT code, r²SCAN DFPT permittivity and Born charges with their ground state (6 atoms, 5×5×5 k-mesh, 5×5×5 k-mesh for the density and further k-points of its own for the field's response): 7 s on 16 vCPUs (Intel Xeon).", "pydefect, image-charge correction: 3 s on 4 vCPUs (Intel Xeon).", "Our DFT code, PBE0 single point with band energies (6 atoms, 4×4×4 k-mesh, bands at 1 k-point): 11 s on 16 vCPUs (AMD EPYC).", "Our DFT code, range-separated hybrid single point (6 atoms, 4×4×4 k-mesh): 9 s on 16 vCPUs (AMD EPYC).", "Our DFT code, r²SCAN+SOC single point with band energies (6 atoms, 4×4×4 k-mesh, with a search for the band edges over many further k-points): 4 s on 16 vCPUs (AMD EPYC).", "Our DFT code, PBE0+SOC single point (6 atoms, 4×4×4 k-mesh): 39 s on 16 vCPUs (AMD EPYC)."]}}